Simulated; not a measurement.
{"material": "amorphous Si₃₇Ti₃₂Nb₃₁ oxide", "family": "optical oxide films and glasses", "design": {"base": "Ti", "second": "Nb", "second_percent": 31, "third": "Si", "third_percent": 37, "fourth": null, "fourth_percent": 0}, "nominal_atomic_percent": {"Nb": 9.83, "O": 68.3, "Si": 11.73, "Ti": 10.14}, "method": "One cell of this glass, which learned potentials quenched from the melt and DFT then relaxed. One cell's values scatter about the glass's. Springs kept the hot anions from pairing. So fast a quench leaves more disorder than a real glass has, and the composition may really crystallise or unmix. VASP then calculated the cells in r²SCAN+rVV10 at one k-point, without spin. A cell counts as relaxed if no force is over 0.15 eV/Å. A learned potential proposes how the ions follow a strain or a field, and directions in which it slides are pinned. That can leave one cell's modulus a fifth too high. The moduli are Voigt's averages, an upper bound. Neighbours are counted within 1.32 times the cation's usual distance to its three nearest anions, and their means are over the cations. The mean bond length averages each kind of bond's median. The formation energy is from the elements' crystals and molecules, whose runs had their own cutoff and k-meshes, with no correction. The electrons' responses are plain r²SCAN's. The spectrum is of independent electrons on a finer mesh, with the empty bands raised by HSE06's shift. Tauc's line is fitted where α is 30,000 to 200,000 per cm, and no gap is given where it ends well below the cells' lowest transitions. The index is at 633 nm, from ε∞ in a finite field, with that spectrum's dispersion.", "check_against_measurements": {"summary": "Against measurements on dense films and bulk glasses of oxides and oxynitrides, this method's mean error, and its root-mean-square error in a change, were: density 1% low and 5% (45 cases); Young's modulus 18% low and 21% (29 cases); index 1% high and 3% (34 cases); dielectric constant κ 3% low and 37% (76 cases); Tauc gap 13% low and 23% (31 cases, and 1 with no value). Over amorphous materials of all sorts, they were 1% high and 2% for 50 bond lengths, and 1% high and 13% for 53 coordination numbers. No formation energy or thermal conductivity was compared.", "properties": {"density": {"bar": "met", "least_change_taken_as_resolved": "12%"}, "Young's modulus": {"bar": "missed, with an error in a change of 21% (23% among films), against a bar of 11% and 64% for predicting no change", "least_change_taken_as_resolved": "26%"}, "refractive index": {"bar": "missed, with an error in a change of 4.1% among films, against a bar of 3.5% and 19% for predicting no change", "least_change_taken_as_resolved": "7%"}, "dielectric constant κ": {"bar": "missed, with an error in a change of 37% (45% among films), against a bar of 15% and 90% for predicting no change", "least_change_taken_as_resolved": "57%"}, "Tauc gap": {"bar": "missed, with an error in a change of 23%, against a bar of 9% and 39% for predicting no change", "least_change_taken_as_resolved": "26%"}, "mean bond length": {"bar": "missed, with an error in a change of 2.7% among films, against a bar of 2% and 22% for predicting no change", "least_change_taken_as_resolved": "4%"}, "mean coordination number": {"bar": "missed, with an error in a change of 13% (15% among films), against a bar of 10% and 69% for predicting no change", "least_change_taken_as_resolved": "17%"}}}, "atoms_in_the_cell": {"Nb": 10, "O": 67, "Si": 11, "Ti": 10}, "density_g_per_cm3": 3.257, "youngs_modulus_gpa": 60.544, "mean_coordination": 4.645, "mean_bond_length_angstrom": 1.808, "formation_energy_ev_per_atom": -2.983, "bulk_modulus_gpa": 46.871, "shear_modulus_gpa": 23.563, "failures": [], "structure_from_the_learned_potential": {"cubic_cell_side_angstrom": 11.227, "positions_angstrom": {"Nb": [[2.719, 2.155, 9.725], [10.875, 7.764, 3.952], [8.979, 9.491, 9.193], [5.415, 3.076, 6.984], [3.765, 5.431, 1.261], [5.379, 9.216, 4.792], [3.966, 5.441, 8.49], [0.528, 1.214, 1.355], [2.088, 7.907, 6.357], [4.966, 1.558, 1.303]], "O": [[9.813, 7.862, 8.958], [3.449, 7.466, 1.222], [10.182, 1.548, 0.36], [5.789, 11.148, 1.296], [2.422, 0.334, 9.267], [1.003, 6.391, 3.348], [9.044, 2.407, 9.401], [9.922, 11.123, 9.458], [8.5, 4.153, 4.959], [5.651, 5.766, 1.076], [8.07, 10.467, 2.239], [10.573, 3.534, 3.464], [0.389, 7.254, 0.374], [5.765, 8.705, 0.489], [8.107, 5.511, 8.739], [7.218, 3.127, 7.545], [7.86, 0.548, 10.938], [2.08, 5.286, 0.388], [7.233, 9.438, 9.881], [8.575, 4.693, 2.36], [6.597, 7.633, 8.205], [0.336, 5.548, 9.562], [10.723, 4.734, 0.689], [9.216, 9.383, 0.118], [1.238, 10.875, 0.908], [7.874, 6.317, 6.268], [4.338, 3.67, 0.893], [8.996, 6.653, 0.521], [3.204, 1.501, 5.569], [5.043, 11.032, 4.675], [2.858, 6.722, 7.95], [7.132, 9.02, 5.403], [3.409, 9.819, 1.607], [5.722, 5.266, 7.475], [10.099, 6.221, 4.764], [5.187, 8.477, 3.072], [6.523, 2.552, 1.329], [9.403, 7.85, 2.774], [10.64, 0.53, 2.807], [3.644, 4.066, 6.829], [1.517, 2.277, 11.085], [2.77, 6.392, 5.335], [4.15, 1.452, 10.865], [10.041, 5.029, 7.047], [8.139, 4.282, 11.148], [2.126, 9.437, 7.463], [1.873, 8.99, 10.444], [4.154, 8.545, 5.884], [1.745, 2.487, 8.018], [4.805, 6.52, 9.84], [1.438, 2.253, 2.718], [0.375, 8.801, 2.226], [0.485, 7.162, 7.104], [8.345, 2.152, 3.256], [3.42, 5.274, 3.067], [4.492, 9.322, 9.171], [0.621, 2.152, 5.408], [1.723, 4.118, 4.62], [5.597, 2.333, 5.229], [1.223, 8.599, 4.887], [9.859, 8.832, 5.228], [4.182, 1.634, 3.047], [6.074, 3.751, 9.896], [8.639, 9.833, 7.364], [4.676, 1.942, 8.099], [3.226, 4.084, 9.511], [8.645, 11.124, 5.023]], "Si": [[8.612, 9.686, 5.747], [4.54, 8.655, 1.573], [9.149, 5.101, 0.893], [0.716, 2.927, 4.005], [4.475, 1.338, 4.604], [8.962, 3.616, 3.509], [2.185, 5.61, 4.089], [0.586, 5.701, 11.168], [7.08, 6.205, 7.673], [9.133, 5.411, 5.752], [9.264, 1.128, 10.331]], "Ti": [[8.926, 0.437, 3.312], [10.024, 8.082, 1.082], [7.318, 10.28, 0.596], [2.726, 9.837, 9.102], [2.144, 2.767, 6.341], [1.816, 8.985, 1.025], [6.259, 4.144, 0.423], [10.624, 6.311, 8.228], [7.798, 3.723, 9.184], [5.685, 8.19, 9.742]]}}, "structure_relaxed_by_dft": {"cubic_cell_side_angstrom": 11.245, "positions_angstrom": {"Nb": [[2.738, 2.162, 9.756], [10.898, 7.786, 3.962], [8.987, 9.505, 9.208], [5.415, 3.09, 6.988], [3.751, 5.421, 1.263], [5.391, 9.218, 4.796], [3.956, 5.455, 8.495], [0.525, 1.202, 1.354], [2.113, 7.933, 6.367], [4.981, 1.574, 1.3]], "O": [[9.838, 7.877, 8.982], [3.459, 7.453, 1.217], [10.209, 1.554, 0.352], [5.789, 11.163, 1.274], [2.43, 0.339, 9.289], [1.007, 6.406, 3.356], [9.056, 2.423, 9.416], [9.937, 11.139, 9.467], [8.529, 4.163, 4.977], [5.646, 5.771, 1.049], [8.077, 10.492, 2.235], [10.597, 3.521, 3.472], [0.386, 7.266, 0.392], [5.769, 8.7, 0.486], [8.099, 5.526, 8.765], [7.214, 3.152, 7.568], [7.884, 0.549, 10.949], [2.069, 5.279, 0.402], [7.235, 9.464, 9.901], [8.603, 4.698, 2.374], [6.618, 7.665, 8.215], [0.353, 5.576, 9.573], [10.733, 4.744, 0.68], [9.22, 9.397, 0.113], [1.205, 10.864, 0.888], [7.888, 6.329, 6.286], [4.347, 3.658, 0.933], [9.002, 6.666, 0.533], [3.228, 1.519, 5.58], [5.058, 11.036, 4.691], [2.849, 6.748, 7.974], [7.148, 9.022, 5.394], [3.406, 9.82, 1.585], [5.721, 5.287, 7.487], [10.118, 6.24, 4.775], [5.178, 8.493, 3.071], [6.552, 2.538, 1.311], [9.413, 7.888, 2.784], [10.65, 0.527, 2.806], [3.653, 4.084, 6.849], [1.534, 2.267, 11.12], [2.77, 6.388, 5.359], [4.184, 1.475, 10.863], [10.055, 5.053, 7.072], [8.15, 4.288, 11.174], [2.131, 9.465, 7.478], [1.885, 8.971, 10.445], [4.164, 8.544, 5.901], [1.76, 2.493, 8.038], [4.823, 6.541, 9.83], [1.445, 2.233, 2.725], [0.375, 8.812, 2.245], [0.49, 7.184, 7.097], [8.353, 2.159, 3.266], [3.426, 5.284, 3.073], [4.497, 9.352, 9.196], [0.633, 2.15, 5.423], [1.726, 4.119, 4.618], [5.633, 2.328, 5.243], [1.238, 8.611, 4.899], [9.876, 8.845, 5.238], [4.223, 1.634, 3.057], [6.078, 3.779, 9.92], [8.641, 9.833, 7.379], [4.677, 1.961, 8.112], [3.231, 4.098, 9.54], [8.659, 11.138, 5.025]], "Si": [[8.621, 9.696, 5.757], [4.54, 8.651, 1.568], [9.16, 5.11, 0.901], [0.728, 2.92, 4.009], [4.505, 1.333, 4.618], [8.984, 3.617, 3.525], [2.187, 5.617, 4.099], [0.581, 5.716, 11.183], [7.084, 6.225, 7.689], [9.155, 5.431, 5.768], [9.285, 1.132, 10.339]], "Ti": [[8.931, 0.437, 3.313], [10.026, 8.104, 1.091], [7.315, 10.308, 0.587], [2.729, 9.857, 9.121], [2.142, 2.764, 6.361], [1.802, 8.996, 1.013], [6.274, 4.154, 0.425], [10.66, 6.347, 8.236], [7.807, 3.736, 9.197], [5.693, 8.209, 9.756]]}}, "run_times": ["melt and quench on the learned potential PET-MAD-S 1.6 (with VASP's single points, to correct its pressure), 6 runs (98 to 104 atoms): 3,798 to 6,524 s each on 4 vCPUs (AMD EPYC, Intel Xeon).", "r²SCAN+rVV10 relaxation in VASP, 6 runs (98 to 104 atoms): 322 to 2,113 s each on 16 vCPUs (AMD EPYC, Intel Xeon).", "r²SCAN response to a field in VASP, 4 runs (101 to 104 atoms): 1,198 to 3,735 s each on 16 vCPUs (AMD EPYC, Intel Xeon).", "r²SCAN+rVV10 force constants in VASP, 4 runs (101 to 104 atoms): 598 to 1,355 s each on 16 vCPUs (AMD EPYC).", "r²SCAN+rVV10 elastic constants in VASP, 6 runs (98 to 104 atoms): 864 to 1,711 s each on 16 vCPUs (AMD EPYC, Intel Xeon).", "HSE06 levels in VASP, 4 runs (101 to 104 atoms): 181 to 373 s each on 16 vCPUs (AMD EPYC, Intel Xeon).", "r²SCAN optical spectrum in VASP, 4 runs (101 to 104 atoms): 536 to 1,890 s each on 16 vCPUs (AMD EPYC, Intel Xeon).", "r²SCAN response to a field in VASP (again, by damped steps, as the Born charges had missed their sum rule) (101 atoms): 3,184 s on 16 vCPUs (AMD EPYC)."]}